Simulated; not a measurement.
{"formula": "CuRuO3F", "space_group": "P-1", "property": "altermagnetism and spin splitting", "method": {"name": "r²SCAN+U (U = 3 eV on Cu)", "program": "dft", "known_error": "Its classing of a given order agreed with a second analysis for all 137 antiferromagnets in our tests, so it is as sure as the calculated order and structure."}, "notes": ["The remaining notes are on the crystal's structure and ground state.", "r²SCAN+U can choose the wrong magnetic order, or give one to a crystal that really has none.", "Where Cu is beyond divalent, the gap and the moments can be false: r²SCAN with a U gave both to LaCuO₃, whose films are paramagnetic metals (Wang et al., arXiv:2504.07369, 2025)."], "caution": "The crystal's structure or ground state is in some doubt; see the notes after the results.", "values": {"is_altermagnet": false, "largest_spin_moment_within_a_sphere_μB": 1.13}, "structure": {"cell": {"a": 3.778, "b": 6.376, "c": 6.448, "alpha": 65.89, "beta": 86.76, "gamma": 82.18}, "sites": [["Cu", "2i", 0.2142, 0.3521, 0.2022], ["Ru", "2i", 0.2419, 0.1544, 0.7992], ["O", "2i", 0.1933, 0.4026, 0.8878], ["O", "2i", 0.2476, 0.9151, 0.141], ["O", "2i", 0.2312, 0.3258, 0.5021], ["F", "2i", 0.3297, 0.86, 0.7372]], "relaxed_in": "r²SCAN+U (U = 3 eV on Cu)", "starting_structure": "a calculated one from the Open Quantum Materials Database"}, "ground_state": {"method": "r²SCAN+U", "program": "dft", "energy_above_hull_meV_per_atom": 81, "magnetic_order": "antiferromagnetic"}, "notes_on_the_results": {"notes": ["In the calculated order, spins are parallel out to 3.12 Å, and opposed in all of the Ru–Ru pairs at 3.19 Å and in all of the Cu–Ru pairs at 3.31 Å. The real crystal's pattern can be another.", "It isn't an altermagnet, since a translation takes one spin's atoms to the other's, which makes the two spins' bands the same at every k-point. None of the orders that were searched is one.", "The remaining notes are on the crystal's structure and ground state.", "The crystal has moments on Ru, which has no U, and in our tests on such compounds the gap in r²SCAN+U was typically a third of HSE06's.", "The ground state leaves out spin–orbit coupling, which is strong on Ru, and can change or remove the moments, and with them the order and any gap."]}}